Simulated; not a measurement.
{"formula": "C11H12F3NO2", "space_group": "P2_1", "property": "relaxed structure and formation energy", "method": {"name": "r²SCAN+rVV10", "program": "dft", "known_error": "On molecular and organic crystals with hydrogen in our tests, none with a Hubbard U, it put 14 formation energies 0.1 eV per atom below their measured enthalpies, and made volumes 5% too small, on average. Its competing phases and elements may have used any of our builds. Put on one zero, their energies agreed within 0.13 meV per atom in nine of ten, but about one magnetic run in fifty ended in another state."}, "notes": ["The hull is built from a list of measured and predicted phases of these elements, in the same method. Most of those were relaxed by a learned potential and then loosely by DFT, which in a few left the potential's cell as it was.", "The formation energy leaves out zero-point energy, which matters with so much hydrogen, and in our tests those of compounds rich in N–H bonds lay 0.06 to 0.19 eV per atom below their measured enthalpies.", "The cohesive energy is relative to free atoms, and not to free molecules.", "An organic compound can lie far above the hull and still keep, since its bonds change only over high barriers.", "The groups are judged by their atoms' distances, and leave out bonds to metals.", "A label such as C1 counts that element's sites, in the structure's order.", "The formation energy is relative to graphite, H₂ molecules, O₂ molecules, N₂ molecules and F₂ molecules.", "Our list of phases has no other structure of this formula, so none was compared.", "In a crystal of molecules, the gap in r²SCAN+rVV10 was typically 35 to 45% narrower than by G₀W₀ in our tests."], "structure": {"cell": {"a": 7.817, "b": 5.023, "c": 13.684, "beta": 98.95}, "sites": [["C", "2a", 0.0184, 0, 0.3243], ["C", "2a", 0.0308, 0.7065, 0.6177], ["C", "2a", 0.0767, 0.4584, 0.7696], ["C", "2a", 0.178, 0.8394, 0.3587], ["C", "2a", 0.169, 0.8718, 0.6537], ["C", "2a", 0.2141, 0.6245, 0.8061], ["C", "2a", 0.265, 0.1354, 0.0493], ["C", "2a", 0.2594, 0.8336, 0.7486], ["C", "2a", 0.2948, 0.1803, 0.1621], ["C", "2a", 0.3378, 0.9639, 0.3238], ["C", "2a", 0.5044, 0.8174, 0.3652], ["H", "2a", 0.0426, 0.2418, 0.4554], ["H", "2a", 0.0425, 0.294, 0.8143], ["H", "2a", 0.1635, 0.6359, 0.3303], ["H", "2a", 0.2039, 0.8291, 0.4394], ["H", "2a", 0.2036, 1.0339, 0.6082], ["H", "2a", 0.2854, 0.5911, 0.8794], ["H", "2a", 0.3059, 0.7784, 0.1829], ["H", "2a", 0.3488, 0.1725, 0.3464], ["H", "2a", 0.365, 0.9652, 0.7778], ["H", "2a", 0.3871, 0.4043, 0.6656], ["H", "2a", 0.4922, 0.608, 0.3435], ["H", "2a", 0.4778, 0.5093, 0.5092], ["O", "2a", 0.2971, 0.4101, 0.1927], ["O", "2a", 0.5367, 0.8243, 0.4704], ["N", "2a", 0.3185, 0.9604, 0.2163], ["F", "2a", 0.1214, 0.2609, 0.0076], ["F", "2a", 0.2497, 0.8773, 0.0245], ["F", "2a", 0.3987, 0.2358, 0.0102]], "relaxed_in": "r²SCAN+rVV10", "before_relaxation": {"source": "a measured one from the Crystallography Open Database", "space_group": "P2_1", "cell": {"a": 8.247, "b": 5.095, "c": 14.235, "beta": 100.14}, "sites": [["C", "2a", 0.0075, 0, 0.3198], ["C", "2a", 0.041, 0.696, 0.6225], ["C", "2a", 0.087, 0.4679, 0.7701], ["C", "2a", 0.1599, 0.8407, 0.3521], ["C", "2a", 0.175, 0.8526, 0.6538], ["C", "2a", 0.2205, 0.6254, 0.8016], ["C", "2a", 0.2642, 0.1327, 0.0584], ["C", "2a", 0.2646, 0.8218, 0.7434], ["C", "2a", 0.286, 0.175, 0.1655], ["C", "2a", 0.3118, 0.9635, 0.322], ["C", "2a", 0.4703, 0.8238, 0.365], ["H", "2a", 0.0188, 0.2211, 0.4386], ["H", "2a", 0.0593, 0.3368, 0.8099], ["H", "2a", 0.1439, 0.6656, 0.3253], ["H", "2a", 0.1783, 0.8248, 0.421], ["H", "2a", 0.2051, 0.9808, 0.6137], ["H", "2a", 0.2818, 0.6004, 0.8624], ["H", "2a", 0.2959, 0.8112, 0.1906], ["H", "2a", 0.3197, 0.1465, 0.3435], ["H", "2a", 0.3538, 0.9308, 0.7651], ["H", "2a", 0.438, 0.4091, 0.6569], ["H", "2a", 0.4653, 0.644, 0.3422], ["H", "2a", 0.4959, 0.4744, 0.5143], ["O", "2a", 0.2911, 0.4002, 0.195], ["O", "2a", 0.4994, 0.8228, 0.466], ["N", "2a", 0.2973, 0.9608, 0.2187], ["F", "2a", 0.1307, 0.2386, 0.0138], ["F", "2a", 0.2593, 0.882, 0.034], ["F", "2a", 0.3852, 0.2377, 0.0242]]}}, "values": {"formation_energy_eV_per_atom": -0.454, "energy_above_hull_meV_per_atom": 241, "cohesive_energy_eV_per_atom": 4.8, "band_gap_eV": 4.33, "gap_is_direct": false, "least_direct_gap_eV": 4.58, "density_g_per_cm3": 1.55, "volume_Å3_per_atom": 9.15, "magnetic_order": "none", "covalent_groups_of_non_metals_per_formula_unit": {"C11H12F3NO2": 1}, "dimensions_of_bonding": 0, "is_polar": true, "nearest_neighbours_Å": {"H–O": 0.98, "H–N": 1.02, "C–H": 1.08, "C–O": 1.23, "C–F": 1.34, "C–C": 1.39}, "neighbours": {"C1": "3 C (2 at 1.40 and 1 at 1.50 Å)", "C2, C3, C5, C6 and C8": "1 H at 1.08 to 1.09 Å and 2 C at 1.39 to 1.40 Å (C–C–C 120 to 121°)", "C4": "2 H at 1.09 Å (108° apart) and 2 C at 1.50 and 1.54 Å (C–C–C 111°)", "C7": "3 F at 1.34 Å and 1 C at 1.54 Å", "C9": "1 O at 1.23 Å, 1 N at 1.33 Å (O–C–N 127°) and 1 C at 1.54 Å", "C10": "1 H at 1.09 Å, 1 N at 1.45 Å and 2 C at 1.53 and 1.54 Å", "C11": "2 H at 1.09 Å (109° apart), 1 O at 1.42 Å and 1 C at 1.53 Å (O–C–C 112°)", "H1, H2, H3, H4, H5, H6, H8, H9, H10 and H11": "1 C at 1.08 to 1.09 Å", "H7": "1 N at 1.02 Å, facing 1 O at 1.86 Å (N–H···O 150°)", "H12": "1 O at 0.98 Å, facing 1 O at 1.75 Å (O–H···O 171°)", "O1": "1 C at 1.23 Å", "O2": "1 H at 0.98 Å and 1 C at 1.42 Å", "N": "1 H at 1.02 Å and 2 C at 1.33 and 1.45 Å (C–N–C 123°)", "F1, F2 and F3": "1 C at 1.34 Å"}, "lowest_mixture_of_other_formulas": [{"formula": "C", "share_of_atoms": 0.362}, {"formula": "NH4HF2", "space_group": "Pmna", "share_of_atoms": 0.276, "formation_energy_eV_per_atom": -1.183, "structure_is_from": "the Materials Project"}, {"formula": "(H3O)F", "space_group": "Pnma", "share_of_atoms": 0.172, "formation_energy_eV_per_atom": -1.363, "structure_is_from": "the Materials Project"}, {"formula": "H2O", "space_group": "R-3", "share_of_atoms": 0.103, "formation_energy_eV_per_atom": -1.067, "structure_is_from": "the Materials Project"}, {"formula": "CH4", "space_group": "I-43m", "share_of_atoms": 0.086, "formation_energy_eV_per_atom": -0.258, "structure_is_from": "the Materials Project"}], "energy_above_that_mixture_meV_per_atom": 241}, "measured": ["Measured at an unlisted temperature: a = 8.247 Å, b = 5.095 Å, c = 14.235 Å and β = 100.14° (Journal of Organic Chemistry, 2013; COD 4028191). The relaxed volume is 9.9% smaller. In the measured cell, the relaxed fractional coordinates put the farthest atom 0.46 Å from its measured place. One C atom's 3 nearest F in the measured crystal lie at a mean of 1.30 Å, and in the relaxed one the same atoms lie at a mean of 1.34 Å. Either the calculation or the measurement may be at fault, since published coordinates are often much less sure than the cell."], "notes_on_the_results": {"notes": ["DFT reaches this structure both by itself and after a learned potential has taken the relaxation's first steps. No distortion of lower symmetry was looked for, except any that an order of spins or orbitals brings, so the crystal may be unstable against one.", "Its volume ends 10% smaller than in the measured structure from which it began. The calculation leaves out thermal and zero-point expansion.", "The strongest bonds, judged by their lengths, form separate C₁₁H₁₂O₂NF₃ groups, and the shortest contact between those is H–O at 1.75 Å. Between atoms other than H it is O–O at 2.73 Å.", "No moments survive from a start with parallel spins.", "The band gap is indirect, from the zone-boundary point k = (0, 0.5, 0.5) to a point near k = (0.42, 0, −0.22). The least direct gap lies at Γ. Here k is in the reciprocal axes of the conventional cell."]}, "run_times": {"relaxation_and_ground_state": ["The learned potential PET-MAD, first guess at the structure, which DFT may not use (58 atoms): 32 s on 4 vCPUs (AMD EPYC).", "r²SCAN+rVV10 single point, 2 runs (58 atoms, 18 k-points, spin-polarised): 10 to 26 s each on 16 vCPUs.", "r²SCAN+rVV10 relaxation, 4 runs (58 atoms): from 15 s (12 k-points, 12 steps) to 70 s (18 k-points, 15 steps) on 16 vCPUs, summing to 3.0 min.", "r²SCAN+rVV10 single point with band energies, 3 runs (58 atoms, 18 k-points): from 21 s (bands at 11 k-points) to 48 s (bands at 73 k-points) on 16 vCPUs (Intel Xeon), summing to 1.9 min.", "Together these used 89 vCPU-minutes."]}}